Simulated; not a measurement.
{"material": "amorphous Ge₆Se₆₀Te₃₄", "nominal_atomic_percent": {"Ge": 6.0, "Se": 60.0, "Te": 34.0}, "how_its_cells_were_made": "A learned potential (a NEP) cooled 6 melts of about 100 atoms (starting temperature 1200 K) at 0.7 K/ps, under 0.3 GPa, and another, PET-MAD, annealed them. VASP, in r²SCAN+rVV10 without spin, then relaxed each glass's atoms and volume at 0 K. The melts were cooled under a load, which was chosen to bring six trial glasses near their measured densities. So fast a quench leaves more disorder than a real glass has, and the composition may really crystallise or unmix.", "cell": "Number 1 of 6. One cell's values scatter about the glass's.", "atoms_in_the_cell": {"Ge": 6, "Se": 60, "Te": 34}, "structure": {"method": "A learned potential's quench, last relaxed in r²SCAN+rVV10 by our DFT code.", "cubic_cell_side_angstrom": 14.946, "positions_angstrom": {"Ge": [[8.73, 12.66, 6.62], [9.97, 0.01, 11.18], [6.2, 4.98, 13.73], [11.64, 12.81, 8.61], [6.98, 1.84, 3.88], [7.6, 3.93, 6.14]], "Se": [[8.08, 5.14, 0.21], [10.68, 5.89, 7.21], [13.95, 9.64, 4.84], [1.78, 2.89, 0.32], [3.62, 9.69, 10.71], [7.49, 10.12, 10.26], [0.37, 4.34, 11.38], [3.39, 13.99, 6.92], [4.12, 1.55, 9.04], [7.11, 4.27, 3.82], [9.95, 3.72, 6.66], [9.22, 1.72, 2.98], [13.75, 13.45, 3.58], [1.5, 7.14, 6.01], [1.11, 1.33, 1.88], [4.24, 12.93, 0.64], [6.78, 12.82, 7.88], [12.05, 6.61, 10.97], [12.11, 13.93, 10.65], [0.75, 14.45, 13.42], [13.28, 2.99, 14.62], [13.65, 12.36, 7.36], [3.87, 10.83, 1.81], [3.74, 3.85, 4.09], [4.2, 0.54, 14.01], [10.39, 14.24, 7.2], [8.3, 13.31, 11.44], [6.87, 5.56, 7.66], [13.52, 2.16, 8.75], [4.07, 5.47, 14.68], [13.31, 10.95, 1.38], [1.0, 12.08, 13.36], [10.08, 3.4, 12.62], [13.31, 5.71, 4.56], [5.62, 0.31, 10.36], [5.37, 0.61, 2.82], [9.32, 8.09, 2.46], [6.12, 6.49, 11.91], [12.04, 7.9, 14.23], [9.65, 10.45, 6.85], [3.35, 12.45, 8.71], [0.69, 9.85, 7.93], [1.4, 6.72, 2.59], [11.27, 6.77, 5.12], [8.93, 1.52, 9.69], [6.25, 2.99, 12.47], [10.46, 10.79, 9.03], [8.8, 8.93, 11.91], [0.78, 1.9, 7.97], [10.78, 1.17, 13.12], [8.23, 12.87, 4.3], [5.67, 8.89, 9.64], [6.98, 1.64, 6.28], [10.82, 11.25, 1.45], [13.13, 10.36, 10.71], [7.36, 11.26, 14.54], [6.45, 1.19, 13.99], [5.88, 9.01, 3.87], [12.79, 3.64, 3.54], [3.86, 7.85, 5.09]], "Te": [[1.41, 10.93, 5.0], [4.26, 5.02, 7.53], [8.02, 7.73, 0.36], [7.89, 7.65, 4.59], [12.53, 1.93, 5.44], [1.41, 11.49, 2.24], [3.77, 6.33, 2.97], [13.52, 8.1, 9.53], [4.01, 12.57, 4.87], [1.44, 0.45, 11.11], [13.72, 5.96, 12.88], [10.21, 13.63, 0.89], [12.46, 11.63, 5.13], [14.01, 2.2, 11.29], [4.31, 8.06, 0.04], [8.54, 6.54, 11.12], [1.35, 3.46, 4.55], [6.68, 13.41, 1.22], [10.49, 3.49, 10.13], [6.04, 11.0, 6.06], [2.56, 8.04, 8.2], [1.75, 8.71, 14.26], [0.01, 4.7, 0.82], [9.45, 11.93, 13.32], [12.94, 8.41, 1.57], [13.48, 1.06, 1.29], [4.12, 13.92, 11.9], [1.01, 11.79, 9.57], [1.94, 7.95, 11.61], [3.94, 3.93, 10.0], [10.23, 14.44, 3.7], [13.77, 10.65, 13.23], [1.12, 4.46, 7.17], [14.69, 0.21, 5.21]]}}, "density": {"method": "The volume that VASP's r²SCAN+rVV10 gave after the learned potential's quench.", "known_error": "It was about 4% under the measured density in 32 chalcogenide glasses and films.", "g_per_cm3": 4.73}, "thermal_conductivity": {"method": "Calculated by the harmonic theory of Allen and Feldman, in r²SCAN+rVV10 without spin, by our plane-wave PAW DFT code. That relaxed the cell's atoms again at its volume, to 0.003 eV/Å, and found its force constants by perturbation theory, at 300 eV and Γ. They were interpolated to 4×4×4 wavevectors, with the long-ranged forces of the Born charges. A mode's diffusivity sums its couplings to the others by the heat flux, and we gave that sum's delta function a Gaussian's standard deviation of 0.31 meV, which is four spacings of the lower half of the modes. The modes have Bose–Einstein statistics, and the structure is frozen at every temperature. Anharmonicity, the long free paths of sound waves, any electrons' heat and a film's interfaces are left out.", "known_error": "It usually reads low, and it failed its check on changes. For about 35 chalcogenide glasses and films at room temperature, it gave a median of about 0.75 of the measured value, and 0.6 to 1.15 for eight in ten. Most bulk selenides read about 0.7, as did Ge₂Sb₂Te₅, the best-measured film, while one laboratory's films and two Te-rich glasses mostly read high. It followed the changes among bulk Ge–Ga–Se glasses, but among like tellurides it did worse than assuming none. Other temperatures are unchecked, and many such glasses soften or crystallise below 600 K.", "cautions": ["Some of these results are doubtful; see the notes after them."], "at_300_k_w_per_m_k": 0.126, "along_x_y_and_z_at_300_k_w_per_m_k": [0.126, 0.118, 0.133], "by_temperature_w_per_m_k": {"100 K": 0.119, "150 K": 0.123, "200 K": 0.125, "250 K": 0.126, "300 K": 0.126, "400 K": 0.126, "500 K": 0.127, "600 K": 0.127}, "notes_on_the_results": {"cautions": ["In this cell, some interpolated modes away from Γ are imaginary, and are left out."]}}, "dielectric_response": {"method": "Perturbation theory in r²SCAN+rVV10 by our DFT code, on one shifted k-point, with the ions' part from the harmonic modes at Γ. One soft mode can dominate that part in a cell.", "known_error": "These weren't checked against measurements, and defect levels in a quenched cell's gap can inflate them. In 99 chalcogenide cells the electronic constant was a median 6% above that of a method in VASP, and the static one 9%. In this cell, the program warned that the k-points may be too few for this response.", "electronic_dielectric_constant": 10.4, "static_dielectric_constant": 17.9, "mean_born_charges_e": {"Ge": 2.6, "Se": -0.78, "Te": 0.92}}, "run_times": ["r²SCAN+rVV10 relaxation, perturbation theory with a field and Allen–Feldman sums in our DFT code (100 atoms): 3,634 s on 16 vCPUs (AMD EPYC)."]}